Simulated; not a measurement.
{"formula": "MgMn2O8", "space_group": "P-3m1", "property": "relaxed structure and formation energy", "method": {"name": "r²SCAN+rVV10", "program": "dft", "known_error": "On layered crystals in our tests, it missed measured formation enthalpies by 0.08 eV per atom and volumes by 1.9% on average. Its competing phases and elements may have used any of our builds. Put on one zero, their energies agreed within 0.13 meV per atom in nine of ten, but about one magnetic run in fifty ended in another state."}, "notes": ["The hull is built from a list of measured and predicted phases of these elements, in the same method. Most of those were relaxed by a learned potential and then loosely by DFT, which in a few left the potential's cell as it was.", "In our tests the cohesive energies of 22 transition metals missed by 0.4 eV per atom on average, and a compound carries its elements' errors in proportion.", "A label such as O1 counts that element's sites, in the structure's order.", "Our list of phases has no other structure of this formula, so none was compared.", "The gap in r²SCAN+rVV10 is typically 20 to 30% too narrow, by our tests."], "caution": "Some of these results are doubtful; see the notes after them.", "structure": {"cell": {"a": 5.574, "c": 5.322}, "sites": [["Mg", "1a", 0, 0, 0], ["Mn", "2d", "1/3", "2/3", 0.3129], ["O", "2d", "1/3", "2/3", 0.6073], ["O", "6i", 0.1763, 0.8237, 0.2164]], "relaxed_in": "r²SCAN+rVV10", "before_relaxation": {"source": "a guess, made by putting other elements into another crystal's structure, and relaxing or resizing it with learned potentials", "space_group": "P-3m1", "cell": {"a": 5.604, "c": 6.164}, "sites": [["Mg", "1a", 0, 0, 0], ["Mn", "2d", "1/3", "2/3", 0.2708], ["O", "2d", "1/3", "2/3", 0.5269], ["O", "6i", 0.1769, 0.8231, 0.1846]]}}, "values": {"formation_energy_eV_per_atom": -1.503, "energy_above_hull_meV_per_atom": 224, "cohesive_energy_eV_per_atom": 4.37, "band_gap_eV": 1.75, "gap_is_direct": false, "least_direct_gap_eV": 1.88, "density_g_per_cm3": 3.04, "volume_Å3_per_atom": 13.02, "magnetic_order": "none", "dimensions_of_bonding": 2, "is_polar": false, "nearest_neighbours_Å": {"Mn–O": 1.57, "Mg–O": 2.05}, "neighbours": {"Mg": "6 O at 2.05 Å [MgO₆ octahedron]", "Mn": "4 O (1 at 1.57 and 3 at 1.60 Å) [MnO₄ tetrahedron]", "O1": "1 Mn at 1.57 Å", "O2": "1 Mn at 1.60 Å and 1 Mg at 2.05 Å"}, "shortest_distances_of_other_pairs_Å": {"Mg–Mn": 3.62, "Mn–Mn": 3.78}, "lowest_mixture_of_other_formulas": [{"formula": "MgMnO3", "space_group": "R-3", "share_of_atoms": 0.455, "formation_energy_eV_per_atom": -2.512, "structure_is_from": "the Materials Project"}, {"formula": "O2", "space_group": "C2/m", "share_of_atoms": 0.273, "formation_energy_eV_per_atom": -0.068, "structure_is_from": "the Materials Project"}, {"formula": "MnO2", "space_group": "P4_2/mnm", "share_of_atoms": 0.273, "formation_energy_eV_per_atom": -2.078, "structure_is_from": "the Materials Project"}], "energy_above_that_mixture_meV_per_atom": 224}, "notes_on_the_results": {"notes": ["DFT reaches this structure both by itself and after a learned potential has taken the relaxation's first steps. Its relaxation looked for no distortion of lower symmetry, except any that an order of spins or orbitals brings. A separate calculation of its harmonic phonons, in the same method, gave an imaginary mode. That may mean that the crystal would distort at 0 K. These values are for the structure as given.", "The crystal's relaxation moved far from the starting structure.", "Through its 6 O, Mg shares corners with 6 Mn. Through its 4 O, Mn shares corners with 3 Mg.", "The strongest bonds, judged by their lengths, form layers, and the shortest contact between those is O–O at 2.94 Å.", "The formation energy is relative to hcp Mg, antiferromagnetic δ-Mn (lower in r²SCAN+rVV10 than its usual form) and O₂ molecules.", "No lower state came from starting with parallel or opposed spins.", "The band gap is indirect, from a point near k = (0, 0.23, 0.16) to A. The least direct gap lies at A. Here k is in the reciprocal axes of the conventional cell."]}, "run_times": {"relaxation_and_ground_state": ["The learned potential PET-OMat, first guess at the structure, which DFT may not use (11 atoms): 11 s on 4 vCPUs (AMD EPYC).", "r²SCAN+rVV10 single point, 7 runs (11 atoms): from 5 s (4×4×4 k-mesh, spin-polarised) to 13 s (5×5×5 k-mesh, spin-polarised, light settings) on 4 vCPUs (AMD EPYC), summing to 62 s.", "r²SCAN+rVV10 single point, 3 runs (22 atoms, spin-polarised, light settings): from 7 s (75 k-points) to 10 s (72 k-points) on 16 vCPUs (AMD EPYC), summing to 25 s.", "r²SCAN+rVV10 relaxation, 4 runs (11 atoms): from 7 s (80 k-points, 2 steps) to 18 s (4×4×4 k-mesh, 12 steps) on 4 vCPUs (AMD EPYC), summing to 51 s.", "r²SCAN+rVV10 relaxation (11 atoms, 336 k-points, 2 steps): 7 s on 16 vCPUs (AMD EPYC).", "r²SCAN+rVV10 single point with band energies, 2 runs (11 atoms, 80 k-points): 7 s (bands at 14 k-points) and 10 s (bands at 76 k-points) on 4 vCPUs (AMD EPYC).", "Together these used 18 vCPU-minutes."]}}